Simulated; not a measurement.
{"material": "GaN with Ca on 25% of the cation sites and Nb on 12.5% of the cation sites, stress-free", "wanted": "its permittivity, stiffness and piezoelectric constants", "series": ["GaN with 12 X on cation sites and 6 Nb on cation sites, in a cell of 48 formula units, stress-free: the element X changes", "GaN with 2n Ca on cation sites and n Nb on cation sites, in a cell of 48 formula units, stress-free: the number n changes", "GaN with 12 Ca on cation sites and 6 X on cation sites, in a cell of 48 formula units, stress-free: the element X changes"], "method": "Plane-wave PAW DFT in our DFT code, at 0 K, in a neutral periodic cell of 48 formula units, Ga30Ca12Nb6N48, with a smooth cutoff centred at 570 eV (510 in HSE06). Structures were searched with the learned potential PET-MAD, and relaxed on the forces of r²SCAN+rVV10. The cations are in one fixed quasi-random arrangement. The cell's a and c are relaxed, and it keeps its hexagonal shape. Values in r²SCAN, PBEsol, LDA and HSE06 are each relaxed again in that functional, on its own lattice. Gaps are between the last filled and the first empty level on four k-points that include Γ, after a search for lower electronic states. Optical permittivities and Born charges are by perturbation theory, on k-points that our DFT code refines. The ions' harmonic response, the stiffness and the Berry phases are by finite differences on a shifted 2×2×2 k-mesh, and in HSE06 on those four points.", "definitions": "Permittivities are relative and at fixed strain, stiffnesses are at fixed field, and piezoelectric constants are the proper ones. All are those of one domain, with no part from moving walls, hopping defects or a change of phase. Axis 3 is c, from a cation to the anion that it bonds along c, and the tensors are averaged about it. d33f = e33/C33 and e31f = e31 − e33·C13/C33 are a clamped film's, kt² = e33²/(e33² + ε₀·ε33·C33), and the sound speed is the longitudinal one at open circuit. The effective polar frequency is that at which one vibration with all the Born charges' strength would give the ions' part of the permittivity. The shifts are means along axis 3, for a field or a strain along it, and linearity is tested only there. Coordinations are Hoppe's effective ones.", "known_errors": ["Mean errors of r²SCAN+rVV10 against measurements at room temperature, with marks that were set beforehand: undoped wurtzites' stiffness, 5% on 15 values (mark 10%); undoped wurtzites' piezoelectric constants, 17% on 6 values (mark 20%); undoped wurtzites' static permittivity, 8% on 5 values (mark 15%); d33 in wurtzite alloys other than AlScN, 57% on 4 values (mark 30%), which misses; their gain in d33, 37% on 6 changes with doping (mark 50%); wurtzites' optical permittivity, 12% on 11 values (mark 10%) and 37% on 5 changes with doping (mark 50%), which misses.", "For GaN alone, the sizes were off by these amounts: static permittivity +0 to +1% (2 values); stiffness −2 to +5% (5 values); optical permittivity +1% (1 value).", "Most alloys' measured values are films' or resonators', and laboratories differ by up to about half, so that error may not all be the method's. Strained films, GaN's piezoelectric constants and hosts other than AlN, GaN and ZnO weren't checked against measurements.", "Against denser k-meshes, in three alloys, the semilocal permittivities, stiffnesses and e33 moved by 0.2% at most, and the shears' e by under 2%.", "In 8 polar cells VASP, along our DFT code's patterns of shifts, differed on average by 12.6% in the ions' part of ε33, 1.2% in e33 and 0.3% in C33.", "In 12 nitride alloys, the standard deviation between two or three quasi-random arrangements was 0 to 8% in e33, 1 to 12% in d33f and 0 to 5% in ε33."], "doubts": ["Some of these results are doubtful; see the notes after them."], "phases": {"wurtzite": {"static_permittivity_33": {"r²SCAN+rVV10": 15.22, "r²SCAN": 16.09, "PBEsol": 15.89, "LDA": 15.1, "HSE06": 14.24}, "static_permittivity_11": {"r²SCAN+rVV10": 12.61, "r²SCAN": 12.57, "PBEsol": 13.22, "LDA": 12.93, "HSE06": 11.83}, "optical_permittivity_33": {"r²SCAN+rVV10": 6.06, "r²SCAN": 5.98, "PBEsol": 6.65, "LDA": 6.62, "HSE06": 5.36}, "optical_permittivity_11": {"r²SCAN+rVV10": 6.07, "r²SCAN": 6.03, "PBEsol": 6.66, "LDA": 6.58, "HSE06": 5.52}, "e33_C_per_m2": {"r²SCAN+rVV10": 0.27, "r²SCAN": -0.07, "PBEsol": 0.44, "LDA": 0.61, "HSE06": -0.12}, "e31_C_per_m2": {"r²SCAN+rVV10": -0.74, "r²SCAN": -0.7, "PBEsol": -0.66, "LDA": -0.77, "HSE06": -0.66}, "e15_C_per_m2": {"r²SCAN+rVV10": -0.41, "r²SCAN": -0.35, "PBEsol": -0.36, "LDA": -0.43, "HSE06": -0.29}, "d33_pm_per_V": {"r²SCAN+rVV10": 6.5, "r²SCAN": 3.3, "PBEsol": 7.7, "LDA": 9.4, "HSE06": 2.0}, "d31_pm_per_V": {"r²SCAN+rVV10": -4.2, "r²SCAN": -3.2, "PBEsol": -4.4, "LDA": -5.2, "HSE06": -2.5}, "d15_pm_per_V": {"r²SCAN+rVV10": -9.7, "r²SCAN": -8.1, "PBEsol": -8.4, "LDA": -9.7, "HSE06": -6.9}, "d33f_pm_per_V": {"r²SCAN+rVV10": 1.75, "r²SCAN": -0.5, "PBEsol": 2.82, "LDA": 3.76, "HSE06": -0.83}, "e31f_C_per_m2": {"r²SCAN+rVV10": -0.89, "r²SCAN": -0.66, "PBEsol": -0.9, "LDA": -1.1, "HSE06": -0.59}, "thickness_coupling_kt2_percent": {"r²SCAN+rVV10": 0.4, "r²SCAN": 0.0, "PBEsol": 0.9, "LDA": 1.7, "HSE06": 0.1}, "C33_GPa": {"r²SCAN+rVV10": 156, "r²SCAN": 146, "PBEsol": 157, "LDA": 163, "HSE06": 142}, "C11_GPa": {"r²SCAN+rVV10": 207, "r²SCAN": 210, "PBEsol": 202, "LDA": 208, "HSE06": 221}, "C12_GPa": {"r²SCAN+rVV10": 100, "r²SCAN": 99, "PBEsol": 99, "LDA": 102, "HSE06": 103}, "C13_GPa": {"r²SCAN+rVV10": 87, "r²SCAN": 86, "PBEsol": 87, "LDA": 89, "HSE06": 80}, "C44_GPa": {"r²SCAN+rVV10": 42, "r²SCAN": 43, "PBEsol": 42, "LDA": 44, "HSE06": 43}, "sound_speed_along_c_km_per_s": {"r²SCAN+rVV10": 5.59, "r²SCAN": 5.43, "PBEsol": 5.64, "LDA": 5.67, "HSE06": 5.38}, "gap_eV": {"r²SCAN+rVV10": 1.57, "r²SCAN": 1.59, "PBEsol": 1.22, "LDA": 1.24, "HSE06": 2.42}, "lattice_constants_A": {"r²SCAN+rVV10": [3.356, 5.399], "r²SCAN": [3.363, 5.426], "PBEsol": [3.358, 5.395], "LDA": [3.327, 5.332], "HSE06": [3.366, 5.447]}, "what_explains_them_in_r²SCAN+rVV10": {"c_over_a": 1.609, "mean_u": 0.3842, "least_and_most_buckling_of_a_column_A": [-0.02, 0.83], "volume_per_cation_site_A3": 26.33, "density_g_per_cm3": 4.996, "by_element": {"Ga": {"coordination": 3.7, "bond_A": 1.959, "bader_charge_e": 1.62, "born_charge_11_33_e": [2.8, 2.72], "shift_against_N_pm_per_MV_per_cm": 0.51, "shift_against_N_pm_per_percent_of_strain": -0.15}, "Nb": {"coordination": 3.9, "bond_A": 1.956, "bader_charge_e": 2.33, "born_charge_11_33_e": [4.08, 4.12], "shift_against_N_pm_per_MV_per_cm": 0.24, "shift_against_N_pm_per_percent_of_strain": 1.32}, "Ca": {"coordination": 3.9, "bond_A": 2.27, "bader_charge_e": 1.45, "born_charge_11_33_e": [2.15, 2.33], "shift_against_N_pm_per_MV_per_cm": 0.44, "shift_against_N_pm_per_percent_of_strain": 2.41}, "N": {"coordination": 3.4, "bond_A": 1.988, "bader_charge_e": -1.66, "born_charge_11_33_e": [-2.8, -2.8]}}, "largest_shear_stress_that_the_held_shape_leaves_GPa": 0.7, "effective_polar_frequency_11_33_per_cm": [456, 385], "ions'_part_of_the_permittivity_33": {"linear": 9.17, "between fields of ±1 MV/cm": 9.2}, "with_the_ions_clamped": {"e33_C_per_m2": -0.79, "C33_GPa": 328}, "ions'_part_of_e33_C_per_m2": {"linear": 1.06, "between strains of ±0.5%": 1.03}}}}, "changes": {"from": "GaN, stress-free", "the wurtzite phase's static permittivity along c": {"r²SCAN+rVV10": 4.68, "r²SCAN": 5.46, "PBEsol": 4.7, "LDA": 4.4, "HSE06": 3.96, "methods_agree_on_the_sign": "yes"}, "the wurtzite phase's e33, in C/m²": {"r²SCAN+rVV10": -0.52, "r²SCAN": -0.8, "PBEsol": -0.31, "LDA": -0.2, "HSE06": -0.89, "methods_agree_on_the_sign": "yes"}, "the wurtzite phase's d33 with its plane clamped, in pm/V": {"r²SCAN+rVV10": -0.21, "r²SCAN": -2.32, "PBEsol": 0.86, "LDA": 1.78, "HSE06": -2.75, "methods_agree_on_the_sign": "no"}, "the wurtzite phase's thickness coupling kt², in %": {"r²SCAN+rVV10": -1.2, "r²SCAN": -1.4, "PBEsol": -0.6, "LDA": 0.0, "HSE06": -1.5, "methods_agree_on_the_sign": "too close to tell"}, "the wurtzite phase's C33, in GPa": {"r²SCAN+rVV10": -248, "r²SCAN": -253, "PBEsol": -225, "LDA": -246, "HSE06": -259, "methods_agree_on_the_sign": "yes"}}, "r²SCAN+rVV10_structure_of_the_wurtzite_phase": {"cell_A": [[10.067, 0.0, 0.0], [0.0, 11.625, 0.0], [0.0, 0.0, 10.798]], "fractional_positions": {"Ga": "0.9976 0.0100 0.9726; 0.1646 0.2469 0.9861; 0.9877 0.0020 0.5064; 0.1559 0.2575 0.4982; 0.9930 0.1697 0.7471; 0.1584 0.4168 0.7611; 0.9941 0.6681 0.2646; 0.1645 0.9231 0.2620; 0.9924 0.4846 0.5114; 0.9838 0.6606 0.7404; 0.1582 0.9293 0.7557; 0.3393 0.1709 0.2666; 0.5117 0.4158 0.2595; 0.5118 0.2517 0.4923; 0.3395 0.4991 0.0005; 0.5091 0.7405 0.9418; 0.5083 0.9271 0.2797; 0.5022 0.9201 0.7537; 0.8251 0.2467 0.9812; 0.6660 0.1591 0.2640; 0.6720 0.0031 0.5083; 0.8322 0.2505 0.5051; 0.6734 0.1594 0.7477; 0.8285 0.4125 0.7504; 0.6604 0.5012 0.9951; 0.8267 0.9211 0.2676; 0.6856 0.4910 0.5047; 0.8345 0.7537 0.5034; 0.6812 0.6594 0.7515; 0.8360 0.9201 0.7485", "Nb": "0.0007 0.1534 0.2427; 0.1549 0.7524 0.4942; 0.3292 0.1652 0.7351; 0.3349 0.6736 0.2593; 0.3184 0.6683 0.7582; 0.6744 0.6692 0.2542", "Ca": "0.1628 0.4132 0.2319; 0.9952 0.5012 0.9815; 0.1638 0.7626 0.0104; 0.3357 0.0075 0.0133; 0.5008 0.2536 0.0066; 0.3297 0.0083 0.4845; 0.5073 0.4158 0.7525; 0.3283 0.4791 0.4951; 0.5164 0.7440 0.5090; 0.6712 0.9967 0.0033; 0.8323 0.4118 0.2449; 0.8498 0.7518 0.9965", "N": "0.9972 0.9903 0.1943; 0.1666 0.2143 0.1720; 0.9981 0.1598 0.4318; 0.1341 0.4068 0.4396; 0.9991 0.0081 0.6842; 0.1584 0.2525 0.6856; 0.9982 0.1774 0.9309; 0.1889 0.4057 0.9432; 0.9943 0.5308 0.1860; 0.1677 0.7568 0.2295; 0.9942 0.6629 0.4546; 0.1331 0.9087 0.4413; 0.9966 0.4928 0.6965; 0.1673 0.7651 0.6755; 0.0220 0.6727 0.9016; 0.1552 0.9386 0.9283; 0.3345 0.0015 0.2392; 0.5059 0.2490 0.2195; 0.3296 0.2043 0.4426; 0.5333 0.4121 0.4393; 0.3315 0.9985 0.7030; 0.5011 0.2252 0.6766; 0.3187 0.1786 0.9064; 0.4982 0.4349 0.9580; 0.3551 0.5169 0.2035; 0.5022 0.7568 0.2329; 0.3165 0.6724 0.4391; 0.5225 0.9245 0.4535; 0.3060 0.5156 0.7058; 0.4934 0.7352 0.7206; 0.3412 0.6583 0.9393; 0.4949 0.8977 0.9275; 0.6666 0.9998 0.2174; 0.8388 0.2173 0.1768; 0.6767 0.1656 0.4465; 0.8378 0.4074 0.4564; 0.6688 0.9956 0.6904; 0.8337 0.2473 0.6862; 0.6756 0.1713 0.9194; 0.8047 0.4059 0.9320; 0.6518 0.5181 0.1843; 0.8334 0.7601 0.2167; 0.6989 0.6497 0.4293; 0.8337 0.9171 0.4496; 0.6903 0.5102 0.6807; 0.8287 0.7548 0.6833; 0.6670 0.6560 0.9303; 0.8521 0.9278 0.9200"}}, "notes_on_the_results": {"doubts": ["The methods disagree widely on the wurtzite phase's d33 with its plane clamped, in pm/V: from -0.83 to 3.76."]}, "run_times": ["one phase's search with PET-MAD, and its r²SCAN+rVV10 relaxations in our DFT code, 2 runs (96 atoms): 327 to 464 s each on 8 vCPUs (Intel Xeon).", "r²SCAN+rVV10 relaxations and responses to fields and strains, for 1 phase, in our DFT code (96 atoms): 9,292 s on 16 vCPUs (Intel Xeon).", "the phases relaxed again in r²SCAN, in our DFT code, with steps from PET-MAD (96 atoms): 86 s on 8 vCPUs (AMD EPYC).", "r²SCAN relaxations and responses to fields and strains, for 1 phase, in our DFT code (96 atoms): 1,941 s on 16 vCPUs (AMD EPYC).", "the phases relaxed again in PBEsol, in our DFT code, with steps from PET-MAD (96 atoms): 103 s on 8 vCPUs (Intel Xeon).", "PBEsol relaxations and responses to fields and strains, for 1 phase, in our DFT code (96 atoms): 5,304 s on 16 vCPUs (Intel Xeon).", "the phases relaxed again in LDA, in our DFT code, with steps from PET-MAD (96 atoms): 158 s on 8 vCPUs (Intel Xeon).", "LDA relaxations and responses to fields and strains, for 1 phase, in our DFT code (96 atoms): 4,124 s on 16 vCPUs (Intel Xeon).", "HSE06 relaxations and responses to fields and strains, for 1 phase, in our DFT code (96 atoms): 261 s on one H100."]}